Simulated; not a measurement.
{"formula": "Sr4SnTe5", "space_group": "I4/mmm", "property": "electric field gradients and quadrupole couplings", "method": {"name": "r²SCAN+rVV10", "program": "dft", "known_error": "In our tests on 74 crystals, 83 quadrupole couplings of various elements lay typically 10% from the measured ones, and within 25% four times in five, though small ones can be far off."}, "notes": ["The gradients are for atoms at rest. Vzz is the tensor's principal value of largest size. A coupling is the size of eQVzz/h, for the isotope's tabulated quadrupole moment Q (Stone, IAEA, INDC(NDS)-0833, 2021). A site's number counts its element's sites in the structure's order.", "Spin–orbit coupling is left out, which can move the gradients at and beside Sn and Te. In our tests it moved some heavy elements' by next to nothing, and Bi's in Bi₂Se₃ by over half.", "The remaining notes are on the crystal's structure and ground state.", "Without spin–orbit coupling, a narrow gap in r²SCAN+rVV10 of a compound of Sb, Te, Hg or Tl can be too wide as well as too narrow.", "With spin–orbit coupling a gap in r²SCAN+rVV10 is usually too narrow, so it needn't be nearer the real one than the gap without."], "values": {"sites": {"Sr1": {"Vzz_1e21_V_per_m2": 1.13, "asymmetry": 0.0, "Vzz_axis": "along c (towards a neighbouring Te)", "isotope": "87Sr", "quadrupole_coupling_size_MHz": 8.35, "highest_NQR_line_MHz": 1.39}, "Sr2": {"Vzz_1e21_V_per_m2": 0.22, "asymmetry": 0.0, "Vzz_axis": "along c (towards a neighbouring Te)", "isotope": "87Sr", "quadrupole_coupling_size_MHz": 1.6, "highest_NQR_line_MHz": 0.266}, "Sn": {"Vzz_1e21_V_per_m2": 1.13, "asymmetry": 0.0}, "Te1": {"Vzz_1e21_V_per_m2": -31.6, "asymmetry": 0.0}, "Te2": {"Vzz_1e21_V_per_m2": 13.7, "asymmetry": 0.0}, "Te3": {"Vzz_1e21_V_per_m2": 1.07, "asymmetry": 0.0}}}, "structure": {"cell": {"a": 4.669, "c": 33.121}, "sites": [["Sr", "4e", 0, 0, 0.1994], ["Sr", "4e", 0, 0, 0.4011], ["Sn", "2a", 0, 0, 0], ["Te", "2b", 0, 0, 0.5], ["Te", "4e", 0, 0, 0.0978], ["Te", "4e", 0, 0, 0.3002]], "relaxed_in": "r²SCAN+rVV10", "starting_structure": "a calculated one from the Alexandria database"}, "ground_state": {"method": "r²SCAN+rVV10", "program": "dft", "energy_above_hull_meV_per_atom": 20, "magnetic_order": "none"}, "run_times": {"this_property": ["r²SCAN+rVV10 single point with electric field gradients (10 atoms, 128 k-points): 21 s on 4 vCPUs (AMD EPYC)."]}}